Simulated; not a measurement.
{"reaction": "[Ta(HPO₄)(OH)₄(H₂O)]⁻ + H₃PO₄ ⇌ [Ta(HPO₄)(H₂PO₄)(OH)₃]⁻ + 2 H₂O", "what": "Exchange of hydroxide, oxide or water for H₃PO₄, to give Ta(V) with 2 × phosphate, at a net charge of −1", "ligand": {"name": "phosphate", "as_a_neutral_molecule": "H₃PO₄", "SMILES_without_its_movable_protons,_and_with_its_donors_numbered": "[O-:1]P([O-:2])([O-:3])=[O:4]"}, "about": "An equilibrium in water at 25 °C and infinite dilution, of the sort that decides what wet etches, cleans and polishes dissolve and keep in solution. A complex here has one central atom, and is given in its lowest form found, with whatever number of bound waters that has. Ions and ligands are crossed to fill series, so many of these species would really precipitate, polymerise or react further, or form too slowly to be seen, and none of that is considered.", "series": ["Exchange of hydroxide, oxide or water for H₃PO₄, to give M(V) with 2 × phosphate, at a net charge of −1", "Exchange of hydroxide, oxide or water for L, with a charge of 0, to give Ta(V) with 2 × L, at a net charge of −1", "Exchange of hydroxide, oxide or water for H₃PO₄, to give Ta(V) with n × phosphate, at a net charge of −1", "Exchange of hydroxide, oxide or water for H₃PO₄, to give Ta(V) with 2 × phosphate, at a net charge of q"], "method": {"solvent": "There are two models of the water, both inside a continuum. The fuller one gives each solute 12 explicit outer waters, beyond any that are bound to its centre. The other has no outer waters. The continuum has no hydrogen bonds, and hydrates small or highly charged ions too weakly, so without outer waters a reaction that neutralises charge is often too favourable by many powers of ten.", "structures": "The learned potential OrbMol-v2, with a cheap continuum and corrections from DFT, searched the number of bound waters, the donors, the protons' places, the shape and the conformation. The lowest forms were then relaxed in B3LYP-D4 by PySCF, in C-PCM water with SMD's radii, with def2-SVP on H to F, def2-TZVP on heavier atoms (less the main groups' f functions), and diffuse functions on N, chalcogens and halogens. They were ranked by their free energy in ωB97M-V, the main method, less 8 kJ/mol for each bound water, which is our estimate of its gain from outer waters. The lowest was given outer waters, as were any close second and any likely form with one or two more bound waters, which may last only among outer ones. The lowest of those was then taken, by that method and the potential's vibrations, or by DFT's own where those were in doubt. It's used in every method. The model with no outer waters uses the form from which that cluster was begun, which needn't be its own lowest. Except under its clusters, a species is described below as it is with no outer waters.", "outer_waters": "The learned potential searched about 250 arrangements of the outer waters on that form, and B3LYP-D4 relaxed the whole of the likeliest cluster in which the solute keeps its protons and ligands. Its vibrations are from one-sided differences of DFT's forces, less the potential's estimate of their anharmonic error. A solute X has the chemical potential of X(H₂O)₁₂, less that of (H₂O)₁₂ at a twelfth of the liquid's concentration. One minimum so stands for the liquid's many arrangements. Bound waters may come off as it relaxes, which leaves more than 12 outer ones, and those further ones are subtracted at water's own chemical potential. The solute's conformation isn't searched again among the waters, so it may keep an inner hydrogen bond that they would really open. A free ligand, or an ion with only water's ligands, usually has the mean of two or three independent searches. Any CCSD(T) value with outer waters is ωB97M-V's, plus what CCSD(T) changes in the reaction without them, in which each proton is for this counted as H₃O⁺ less H₂O. There is none if a species has another form among the waters.", "free_energies": "All methods share the terms for nuclear motion: a rigid rotor with B3LYP-D4's unscaled harmonic vibrations, from differences of its forces, with Grimme's free-rotor entropy for modes under about 100 cm⁻¹. Small imaginary wavenumbers, which waters' nearly free turns often give, count as real. The terms include the spin's multiplicity and the symmetry number, which for a complex and its clusters is that of its donors on the nearest ideal polyhedron, halved if it's chiral and its ligand isn't. A linear complex has the whole molecule's, if that is larger. Other forms, conformers and orbital degeneracy aren't counted. Solutes are at 1 mol/L, and water is the pure liquid.", "stand_ins": "So it searched again, with a closed-shell element standing in for the centre, for the forms and outer waters of [Ta(HPO₄)(OH)₄(H₂O)]⁻, and for the forms and outer waters of [Ta(HPO₄)(H₂PO₄)(OH)₃]⁻. DFT relaxed both results with the real element, and the second was taken if it was clearly lower or a new form.", "energies": "Final energies are single points by PySCF, in the def2-TZVPD basis with density fitting, in SMD's continuum of water at 25 °C, with SMD18's radii for Br and I and at least 2 Å for each metal. Elements past Kr have def2's scalar-relativistic core potentials, and there is no other relativity, no spin–orbit coupling and no counterpoise correction. The second continuum is C-PCM, with 1.2 times the van der Waals radii (1.32 Å for H, and at least 2.4 Å for metals) and no surface tensions. The values in a vacuum are on the same structures. There most ions with two or more negative charges don't bind their last electrons, which only the basis holds in. CCSD(T) is a composite estimate of its basis limit in a vacuum, with ωB97M-V's solvation energy added: Hartree–Fock in quadruple zeta, MP2's correlation extrapolated from triple and quadruple zeta (both by PySCF), and Psi4's DLPNO-CCSD(T) less its local MP2 in triple zeta, with its normal cut-offs, but for a tight one on pairs and looser ones on triples. The bases are jun-cc-pV(n+d)Z for H, B to F and Al to Cl, cc-pwCVnZ for the d block, and aug-cc-pwCVnZ less its highest diffuse shell for the heavier p block, with core potentials from Cu on. The d block's outer cores and the heavier p block's d shells are correlated, and other cores are frozen. On 14 small reactions of ours, the local approximation was 0.014 eV (0.6% of their mean size) from canonical CCSD(T) on average, and at most 0.04 eV (3%), and bound every complex a little too weakly. The local approximation can err more for a metal's oxo ions than for other species. On seven such reactions it was within 0.04 eV of canonical CCSD(T) for four, and off by 1.0, 2.2 and 2.3 powers of ten for the rest, the last being for HMnO₄'s pKa with no outer waters, which it puts at −2.0 against the canonical −4.3 (about 50% off).", "water": "With outer waters, a water molecule's chemical potential is the step from (H₂O)₁₂ to (H₂O)₁₃, by the means of about 16 searches of each. Without them, it's that of one molecule in the continuum, at 55.34 mol/L.", "properties": "Charges, spins and Wiberg's bond orders are of ωB97M-V's orbitals in SMD, in intrinsic atomic orbitals that are built on the free atoms' Hartree–Fock orbitals. The frontier levels are that calculation's too, where the lowest empty one is often a diffuse state, and the dipole is about the centre of mass.", "tests": "Of 464 species that were searched again with twice the starts, 13 came out over 14 kJ/mol lower with outer waters, which is 2.5 powers of ten in a constant, and 13 as much higher. The largest fall was 25 kJ/mol. Of 925 searches of outer waters on ions that had several, 1 ended over 25 kJ/mol above their middle one, or the lower of two. Such a stray is left out, but wouldn't be noticed in a complex with a ligand, which nearly always has only one. In 189 reactions with no outer waters, ωB97M-V/def2-QZVPPD was 2.9 kJ/mol from the main method on average (4.2% of their free energies' mean size). In 189 reactions with no outer waters, ωB97M-V by Psi4 was 0.9 kJ/mol from the main method on average (1.3% of their free energies' mean size).", "runs": "The runs below include those on rival forms, whose warnings needn't apply to the forms that are used."}, "results": [{"model": "with 12 outer waters", "equation": "[Ta(HPO₄)(OH)₄(H₂O)]⁻ + H₃PO₄ ⇌ [Ta(HPO₄)(H₂PO₄)(OH)₃]⁻ + 2 H₂O", "known_error": "We found too few measured constants of this sort to check it. As a rough guide, this is the check of our binding constants. Against 553 binding constants that were measured, or follow from measured constants, ωB97M-V's values with 12 outer waters were 2.5 powers of ten off on average (50% of their mean size), with a mean error of +1.8.", "scatter": "Independent searches of one solute's outer waters scatter by about 6 kJ/mol, which here is a standard deviation of about 1.5 in the value.", "log₁₀ K of exchange": {"ωB97M-V": 4.7, "PBE0-D3(BJ)": 4.6, "r²SCAN-D4": 3.7, "CCSD(T)": 5.7}, "agreement": "The 4 methods agree in sign, and span 2.0, or 43% of ωB97M-V's value. They share the structures and the model of the water, whose errors aren't in that spread."}, {"model": "with no outer waters", "equation": "[Ta(HPO₄)(OH)₄(H₂O)]⁻ + H₃PO₄ ⇌ [Ta(HPO₄)(H₂PO₄)(OH)₃]⁻ + 2 H₂O", "known_error": "We found too few measured constants of this sort to check it. As a rough guide, this is the check of our binding constants. Against 553 binding constants that were measured, or follow from measured constants, ωB97M-V's values with no outer waters were 9.3 powers of ten off on average (185% of their mean size), with a mean error of +9.3.", "log₁₀ K of exchange": {"ωB97M-V": 8.6, "PBE0-D3(BJ)": 8.6, "r²SCAN-D4": 7.5, "LC-ωPBE-D3(BJ)": 9.5, "CCSD(T)": 9.6}, "agreement": "The 5 methods agree in sign, and span 2.1, or 24% of ωB97M-V's value. They share the structures and the model of the water, whose errors aren't in that spread.", "in_another_continuum": {"ωB97M-V in C-PCM": 10.2}}], "free_energy's_parts_kJ_per_mol": {"ωB97M-V energy in a vacuum": -135.4, "ωB97M-V SMD solvation": 90.5, "B3LYP-D4 nuclear motion, with spin and symmetry": -4.0, "total with no outer waters": -49.0, "ωB97M-V change to the model with outer waters": 22.2, "total with 12 outer waters": -26.9}, "species": [{"species": "[Ta(HPO₄)(OH)₄(H₂O)]⁻", "spin": "singlet", "coordination_number": 6, "shape": "octahedral", "opposite_each_other": ["H₂O and OH", "OH and OH", "OH and phosphoryl O of HPO₄"], "bonds_to_the_centre": [{"donor": "phosphoryl O of HPO₄", "B3LYP-D4_lengths_Å": [2.006], "ωB97M-V_bond_orders": [0.68]}, {"donor": "OH", "B3LYP-D4_lengths_Å": [1.925, 1.929, 1.953, 2.007], "ωB97M-V_bond_orders": [0.93, 0.93, 0.85, 0.72]}, {"donor": "H₂O", "B3LYP-D4_lengths_Å": [2.27], "ωB97M-V_bond_orders": [0.31]}], "ωB97M-V_charges_e": {"Ta": 1.99, "HPO₄": -1.48, "OH, on average": -0.4, "H₂O": 0.08}, "the_ligands'_movable_protons_are_on": {"phosphoryl O": 1}, "most_positive_proton": {"on": "O", "ωB97M-V_charge_e": 0.427, "B3LYP-D4_bond_length_Å": 0.97}, "ωB97M-V_levels_eV": {"highest filled": -10.047, "lowest empty": 0.748}, "ωB97M-V_dipole_D": 18.66, "ωB97M-V_SMD_solvation_energy_kJ_per_mol": -365.2, "CCSD_T1_diagnostic": 0.0175, "B3LYP-D4_zero_point_energy_kJ_per_mol": 271.1, "symmetry_number": 1, "searched": {"relaxations by the learned potential": 1320, "constitutions ranked by DFT": 135, "forms that DFT began to relax": 27}, "other_forms": [{"form": "[Ta(H₂PO₄)(OH)₅]⁻", "spin": "singlet", "shape": "octahedral", "donors": {"phosphoryl O of H₂PO₄": 1, "OH": 5}, "the_ligands'_movable_protons_are_on": {"phosphoryl O": 2}, "free_energy_above_it_with_no_outer_waters_kJ_per_mol": {"ωB97M-V": 2.6, "PBE0-D3(BJ)": 4.5, "r²SCAN-D4": 4.6, "LC-ωPBE-D3(BJ)": 3.4}}, {"form": "[Ta(HPO₄)(OH)₄]⁻", "spin": "singlet", "shape": "octahedral", "donors": {"phosphoryl O of HPO₄": 2, "OH": 4}, "the_ligands'_movable_protons_are_on": {"phosphoryl O": 1}, "free_energy_above_it_with_no_outer_waters_kJ_per_mol": {"ωB97M-V": -0.9, "PBE0-D3(BJ)": 1.7, "r²SCAN-D4": 5.0, "LC-ωPBE-D3(BJ)": -1.4}}], "forms_compared_with_outer_waters": {"about": "Each is from its own search, and as DFT left it. Their free energies are by ωB97M-V and the learned potential's vibrations, and are unsure by about 10 kJ/mol. ", "forms": [{"form": "[Ta(HPO₄)(OH)₄(H₂O)]⁻", "spin": "singlet", "shape": "octahedral", "donors": {"phosphoryl O of HPO₄": 1, "OH": 4, "H₂O": 1}, "the_ligands'_movable_protons_are_on": {"phosphoryl O": 1}, "free_energy_kJ_per_mol": 0}, {"form": "[Ta(H₂PO₄)(OH)₅]⁻", "spin": "singlet", "shape": "octahedral", "donors": {"phosphoryl O of H₂PO₄": 1, "OH": 5}, "the_ligands'_movable_protons_are_on": {"phosphoryl O": 2}, "free_energy_kJ_per_mol": 1}]}, "its_clusters_with_outer_waters": [{"hydrogen_bonds_given_to_the_outer_waters": 4, "hydrogen_bonds_taken_from_them": 8, "ωB97M-V_charge_on_them_e": -0.21, "B3LYP-D4_bonds_to_the_centre_Å": {"phosphoryl O of HPO₄": [2.032], "OH": [1.873, 1.926, 1.986, 2.026], "H₂O": [2.307]}, "ωB97M-V_chemical_potential_less_that_with_no_outer_waters_kJ_per_mol": -11.7}]}, {"species": "H₃PO₄", "spin": "singlet", "the_ligands'_movable_protons_are_on": {"phosphoryl O": 3}, "most_positive_proton": {"on": "O", "ωB97M-V_charge_e": 0.447, "B3LYP-D4_bond_length_Å": 0.974}, "ωB97M-V_most_negative_donor's_charge_e": -1.07, "ωB97M-V_levels_eV": {"highest filled": -11.411, "lowest empty": 0.732}, "ωB97M-V_dipole_D": 5.22, "ωB97M-V_SMD_solvation_energy_kJ_per_mol": -77.8, "CCSD_T1_diagnostic": 0.0125, "B3LYP-D4_zero_point_energy_kJ_per_mol": 125.3, "symmetry_number": 1, "searched": {"relaxations by the learned potential": 176, "constitutions ranked by DFT": 1, "forms that DFT began to relax": 5}, "its_clusters_with_outer_waters": [{"hydrogen_bonds_given_to_the_outer_waters": 3, "hydrogen_bonds_taken_from_them": 3, "ωB97M-V_charge_on_them_e": 0.23, "ωB97M-V_chemical_potential_less_that_with_no_outer_waters_kJ_per_mol": -22.8}, {"hydrogen_bonds_given_to_the_outer_waters": 3, "hydrogen_bonds_taken_from_them": 5, "ωB97M-V_charge_on_them_e": 0.2, "ωB97M-V_chemical_potential_less_that_with_no_outer_waters_kJ_per_mol": -31.6}, {"hydrogen_bonds_given_to_the_outer_waters": 3, "hydrogen_bonds_taken_from_them": 4, "ωB97M-V_charge_on_them_e": 0.23, "ωB97M-V_chemical_potential_less_that_with_no_outer_waters_kJ_per_mol": -32.0}]}, {"species": "[Ta(HPO₄)(H₂PO₄)(OH)₃]⁻", "spin": "singlet", "coordination_number": 6, "shape": "distorted octahedral", "opposite_each_other": ["OH and phosphoryl O of HPO₄", "OH and phosphoryl O of HPO₄", "OH and phosphoryl O of H₂PO₄"], "bonds_to_the_centre": [{"donor": "phosphoryl O of H₂PO₄", "B3LYP-D4_lengths_Å": [2.096], "ωB97M-V_bond_orders": [0.49]}, {"donor": "phosphoryl O of HPO₄", "B3LYP-D4_lengths_Å": [2.128, 2.144], "ωB97M-V_bond_orders": [0.5, 0.47]}, {"donor": "OH", "B3LYP-D4_lengths_Å": [1.87, 1.922, 1.929], "ωB97M-V_bond_orders": [1.08, 0.95, 0.92]}], "ωB97M-V_charges_e": {"Ta": 1.97, "HPO₄": -1.2, "H₂PO₄": -0.71, "OH, on average": -0.35}, "the_ligands'_movable_protons_are_on": {"phosphoryl O": 3}, "most_positive_proton": {"on": "O", "ωB97M-V_charge_e": 0.44, "B3LYP-D4_bond_length_Å": 0.974}, "ωB97M-V_levels_eV": {"highest filled": -10.776, "lowest empty": 0.71}, "ωB97M-V_dipole_D": 11.18, "ωB97M-V_SMD_solvation_energy_kJ_per_mol": -290.9, "CCSD_T1_diagnostic": 0.0165, "B3LYP-D4_zero_point_energy_kJ_per_mol": 276.4, "symmetry_number": 1, "searched": {"relaxations by the learned potential": 616, "constitutions ranked by DFT": 62, "forms that DFT began to relax": 18}, "other_forms": [{"form": "[Ta(H₂PO₄)₂(OH)₄]⁻", "spin": "singlet", "shape": "octahedral", "donors": {"phosphoryl O of H₂PO₄": 2, "OH": 4}, "the_ligands'_movable_protons_are_on": {"phosphoryl O": 4}, "free_energy_above_it_with_no_outer_waters_kJ_per_mol": {"ωB97M-V": 14.6, "PBE0-D3(BJ)": 12.9, "r²SCAN-D4": 9.5, "LC-ωPBE-D3(BJ)": 18.1}}, {"form": "[Ta(HPO₄)(H₂PO₄)(OH)₃(H₂O)]⁻", "spin": "singlet", "shape": "pentagonal bipyramidal", "donors": {"phosphoryl O of HPO₄": 2, "phosphoryl O of H₂PO₄": 1, "OH": 3, "H₂O": 1}, "the_ligands'_movable_protons_are_on": {"phosphoryl O": 3}, "free_energy_above_it_with_no_outer_waters_kJ_per_mol": {"ωB97M-V": 18.9, "PBE0-D3(BJ)": 23.2, "r²SCAN-D4": 16.0, "LC-ωPBE-D3(BJ)": 23.8}}], "B3LYP-D4_harmonic_wavenumbers_cm⁻¹": "43 82 90 100 124 128 148 164 179 197 203 223 238 251 262 270 289 296 305 328 365 391 395 456 471 498 501 524 539 541 599 613 625 665 720 794 849 866 902 917 940 969 1013 1025 1030 1161 1171 1254 2866 3453 3738 3755 3805 3878", "B3LYP-D4_atoms_Å": "Ta 0.000 0.000 0.000; O 1.225 0.781 -1.577; P 1.060 -0.420 -2.554; O 0.316 -1.390 -1.580; O 2.473 -1.032 -2.945; O 0.359 -0.096 -3.833; O -1.522 3.146 -1.283; P -1.948 1.907 -1.996; O -1.565 0.618 -1.249; O -3.523 1.881 -2.254; O -1.419 1.792 -3.472; O -0.119 1.774 0.731; O 1.419 -0.563 1.081; O -1.326 -1.089 0.882; H -0.578 2.464 0.198; H -0.741 1.056 -3.646; H -2.248 -1.164 0.593; H -4.052 2.187 -1.498; H 2.224 -0.802 1.554; H 3.022 -1.311 -2.191", "forms_compared_with_outer_waters": {"about": "Each is from its own search, and as DFT left it. Their free energies are by ωB97M-V and the learned potential's vibrations, and are unsure by about 10 kJ/mol. ", "forms": [{"form": "[Ta(HPO₄)(H₂PO₄)(OH)₃]⁻", "spin": "singlet", "shape": "octahedral", "donors": {"phosphoryl O of HPO₄": 2, "phosphoryl O of H₂PO₄": 1, "OH": 3}, "the_ligands'_movable_protons_are_on": {"phosphoryl O": 3}, "free_energy_kJ_per_mol": 0}, {"form": "[Ta(H₂PO₄)₂(OH)₄]⁻", "spin": "singlet", "shape": "octahedral", "donors": {"phosphoryl O of H₂PO₄": 2, "OH": 4}, "the_ligands'_movable_protons_are_on": {"phosphoryl O": 4}, "free_energy_kJ_per_mol": 18}]}, "its_clusters_with_outer_waters": [{"hydrogen_bonds_given_to_the_outer_waters": 4, "hydrogen_bonds_taken_from_them": 9, "ωB97M-V_charge_on_them_e": 0.0, "B3LYP-D4_bonds_to_the_centre_Å": {"phosphoryl O of HPO₄": [2.075, 2.176], "phosphoryl O of H₂PO₄": [2.1], "OH": [1.89, 1.925, 1.95]}, "ωB97M-V_chemical_potential_less_that_with_no_outer_waters_kJ_per_mol": -36.3}], "the_first_cluster's_B3LYP-D4_atoms_Å": "Ta 0.000 0.000 0.000; O 0.590 0.285 -2.075; P 0.096 -1.104 -2.575; O -0.319 -1.684 -1.170; O 1.291 -1.945 -3.144; O -1.008 -1.034 -3.585; O -1.845 2.835 -1.570; P -2.587 1.524 -1.594; O -1.928 0.483 -0.678; O -4.097 1.677 -1.182; O -2.709 0.928 -3.045; O 0.224 1.933 0.125; O 1.813 -0.438 0.475; O -0.761 -0.480 1.662; H -0.359 2.474 -0.459; H -2.087 0.163 -3.262; H -1.453 0.059 2.174; H -4.236 1.976 -0.223; H 1.995 -0.760 1.395; H 2.148 -1.848 -2.565; O -0.554 3.152 2.478; H -0.114 2.695 1.724; H 0.155 3.539 3.012; O 3.351 -1.500 -1.707; H 3.730 -0.759 -2.250; H 2.949 -1.082 -0.914; O -2.376 1.111 2.952; H -3.116 1.450 2.402; H -1.741 1.863 2.967; O -0.052 3.311 -3.687; H 0.825 3.132 -3.283; H -0.693 3.158 -2.957; O 4.180 0.451 -3.448; H 3.632 0.157 -4.213; H 3.669 1.223 -3.108; O -2.428 4.345 0.754; H -2.179 3.909 -0.092; H -1.725 4.079 1.385; O 2.346 2.329 -2.577; H 2.570 2.673 -1.683; H 1.750 1.565 -2.401; O 1.657 -1.292 3.058; H 0.722 -1.055 2.897; H 1.965 -0.656 3.723; O -0.026 1.083 -5.384; H -0.065 1.869 -4.788; H -0.472 0.375 -4.881; O -4.244 2.454 1.301; H -3.657 3.256 1.196; H -5.094 2.776 1.638; O 2.359 -0.401 -5.415; H 1.597 0.225 -5.441; H 2.036 -1.111 -4.831; O 2.705 3.124 0.075; H 3.349 2.551 0.517; H 1.835 2.683 0.216"}], "run_times": ["a search by a learned potential (OrbMol-v2, with a cheap continuum), with single points by B3LYP-D4 in C-PCM water in PySCF (21 atoms): 348 s on 16 vCPUs (AMD EPYC).", "relaxation of the likeliest forms by B3LYP-D4 in C-PCM water, in PySCF, 6 runs (12 to 18 atoms): 106 to 1,176 s each on 8 vCPUs (AMD EPYC, Intel Xeon).", "a search by a learned potential (OrbMol-v2, with a cheap continuum), with single points and forces by B3LYP-D4 in C-PCM water in PySCF, 3 runs (18 to 26 atoms): 337 to 914 s each on 16 vCPUs (AMD EPYC, Intel Xeon).", "a search by a learned potential (OrbMol-v2, with a cheap continuum and a closed-shell stand-in for the centre), with single points by B3LYP-D4 in C-PCM water in PySCF (21 atoms): 235 s on 16 vCPUs (AMD EPYC).", "a search by a learned potential (OrbMol-v2, with a cheap continuum and a closed-shell stand-in for the centre), with single points and forces by B3LYP-D4 in C-PCM water in PySCF, 3 runs (18 to 26 atoms): 283 to 939 s each on 16 vCPUs (AMD EPYC).", "a search by a learned potential (OrbMol-v2, with a cheap continuum), with single points by B3LYP-D4 in C-PCM water in PySCF, 2 runs (3 to 8 atoms): 18 to 64 s each on 8 vCPUs (AMD EPYC).", "relaxation of the likeliest forms by B3LYP-D4 in C-PCM water, in PySCF, 2 runs (3 to 8 atoms): 17 to 136 s each on 4 vCPUs (AMD EPYC).", "vibrations by B3LYP-D4 in C-PCM water, in PySCF, 2 runs (3 to 8 atoms): 5 to 113 s each on 4 vCPUs (AMD EPYC).", "def2-TZVPD single points in PySCF, in four functionals in SMD water, and in ωB97M-V also in C-PCM and a vacuum, 18 runs (3 to 18 atoms): 11 to 653 s each on 4 vCPUs (AMD EPYC, Intel Xeon).", "vibrations by B3LYP-D4 in C-PCM water, in PySCF, 6 runs (15 to 23 atoms): 250 to 1,383 s each on 16 vCPUs (AMD EPYC, Intel Xeon).", "a search for forms with more bound waters by a learned potential (OrbMol-v2, with a cheap continuum), with single points by B3LYP-D4 in C-PCM water in PySCF, 2 runs (21 to 26 atoms): 54 to 94 s each on 8 vCPUs (AMD EPYC, Intel Xeon).", "a search of outer waters by a learned potential (OrbMol-v2, with a cheap continuum), 7 runs (44 to 59 atoms): 655 to 1,208 s each on 32 vCPUs (AMD EPYC, Intel Xeon).", "relaxation with outer waters by B3LYP-D4 in C-PCM water, in PySCF, 7 runs (44 to 54 atoms): 554 to 1,711 s each on 16 vCPUs (AMD EPYC, Intel Xeon).", "a search of outer waters by a learned potential (OrbMol-v2, with a cheap continuum), with a closed-shell stand-in for the centre, 4 runs (54 to 59 atoms): 834 to 1,416 s each on 32 vCPUs (AMD EPYC, Intel Xeon).", "def2-TZVPD single points in PySCF, in three functionals in SMD water, 4 runs (54 to 59 atoms): 734 to 1,334 s each on 32 vCPUs (AMD EPYC, Intel Xeon).", "vibrations with outer waters by B3LYP-D4 in C-PCM water, in PySCF, 9 runs (44 to 56 atoms): 1,465 to 5,535 s each on 32 vCPUs (AMD EPYC, Intel Xeon).", "def2-TZVPD single points in PySCF, in three functionals in SMD water, 3 runs (44 atoms): 518 to 603 s each on 16 vCPUs (Intel Xeon).", "relaxation of the likeliest forms by B3LYP-D4 in C-PCM water, in PySCF, 2 runs (23 to 26 atoms): 1,034 to 1,481 s each on 16 vCPUs (AMD EPYC).", "def2-TZVPD single points in PySCF, in four functionals in SMD water, and in ωB97M-V also in C-PCM and a vacuum, 5 runs (20 to 23 atoms): 611 to 931 s each on 8 vCPUs (AMD EPYC, Intel Xeon).", "relaxation with outer waters by B3LYP-D4 in C-PCM water, in PySCF, 4 runs (56 to 59 atoms): 972 to 2,303 s each on 32 vCPUs (AMD EPYC, Intel Xeon)."]}